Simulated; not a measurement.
{"formula": "Sr2MgPtO6", "space_group": "R-3", "property": "magnetic moments under pressure", "method": {"name": "r²SCAN, from cells of slightly less and more volume with the shape and atoms relaxed, at 0 K", "program": "dft", "known_error": "In our tests of r²SCAN on three strongly magnetic metals, the net moment's fall with pressure was within 12% of the measured one in two of them, but three times too small in YFe₂, and in 29 crystals whose d ln m/d ln V was 1 or more, another meta-GGA found no magnetic order in half, and typically differed by a factor of two in the rest."}, "notes": ["The values leave out spin–orbit coupling.", "The remaining notes are on the crystal's structure and ground state.", "Without a U, r²SCAN can turn an insulating oxide or halide with moments into a metal.", "The magnetic orders were compared without spin–orbit coupling, which is strong on Pt, and can change which is lowest.", "r²SCAN can give a metal moments that are too large, or that the real one lacks, and can choose the wrong order."], "caution": "Some of these results are doubtful; see the notes after them.", "structure": {"cell": {"a": 5.608, "c": 13.559}, "sites": [["Sr", "6c", 0, 0, 0.25], ["Mg", "3a", 0, 0, 0], ["Pt", "3b", 0, 0, 0.5], ["O", "18f", 0.0088, 0.4626, 0.2485]], "relaxed_in": "r²SCAN", "starting_structure": "a calculated one from the Open Quantum Materials Database"}, "values": {"log_moment_slope_with_log_volume": 0.04, "hydrostatic_bulk_modulus_GPa": 139}, "ground_state": {"method": "r²SCAN", "program": "dft", "energy_above_hull_meV_per_atom": 0, "magnetic_order": "ferromagnetic", "kind_of_order_is_decided_in_this_method": false}, "notes_on_the_results": {"notes": ["With 2% less and more volume (steps of 0.02 in ln V), and the shape and atoms relaxed, in the same magnetic order, the pressure changes by +2.91 and −2.65 GPa, which is a bulk modulus of 139 GPa. Each 1% of volume changes a by 0.32% and c by 0.36%.", "The integral of the spin density's size, which is 0.21 μB per atom, changes by −0.09% when squeezed and by +0.09% when stretched, so d ln m/d ln V is 0.04. The net moment doesn't change.", "Its elastic constants didn't settle whether the structure is mechanically stable, and these results are for it with its symmetry kept.", "The remaining notes are on the crystal's structure and ground state.", "The magnetic order is undecided, since the lowest states are too close to rank with confidence.", "By the formula's charges, its Pt has four 5d electrons, and in an octahedron spin–orbit coupling usually leaves such an ion with no moment (J = 0). So the real crystal may well have no moments on Pt, and no order of them. In our tests K₂OsBr₆ and Ba₂YIrO₆ kept their moments even with the coupling, though both are really non-magnetic (Warzanowski et al., doi:10.1103/PhysRevB.108.125120, 2023; and Hammerath et al., arXiv:1707.06027, 2017)."]}, "run_times": {"this_property": ["r²SCAN relaxation in a fixed cell, 5 runs (10 atoms, 9×9×9 k-mesh, spin-polarised): from 12 s (1 step) to 23 s (3 steps) on 16 vCPUs (AMD EPYC), summing to 87 s."]}}